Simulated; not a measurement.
{"material": "amorphous Ge₃₅Si₂₆Se₃₉", "family": "selector and phase-change alloys", "design": {"base": "Se", "second": "Ge", "second_percent": 35, "third": "Si", "third_percent": 26, "fourth": null, "fourth_percent": 0}, "nominal_atomic_percent": {"Ge": 35.0, "Se": 39.0, "Si": 26.0}, "method": "One cell of this glass, which learned potentials quenched from the melt and DFT then relaxed. One cell's values scatter about the glass's. The melts were cooled under a load, which was chosen to bring six trial glasses near their measured densities. So fast a quench leaves more disorder than a real glass has, and the composition may really crystallise or unmix. VASP then calculated the cells in r²SCAN+rVV10 at one k-point, without spin. A cell counts as relaxed if no force is over 0.15 eV/Å. A learned potential proposes how the ions follow a strain or a field, and directions in which it slides are pinned. That can leave one cell's modulus a fifth too high. The moduli are Voigt's averages, an upper bound. Neighbours are counted within 0.4 Å of the sum of their covalent radii but not across four-membered rings, and their means are over the atoms. The mean bond length averages each kind of bond's median. The formation energy is from the elements' crystals and molecules, whose runs had their own cutoff and k-meshes, with no correction. The electrons' responses are plain r²SCAN's. The spectrum is of independent electrons on a finer mesh, with the empty bands raised by HSE06's shift. Tauc's line is fitted where α is 100,000 to 400,000 per cm. The index is at 1550 nm, from that spectrum alone. The index leaves out the defects' absorption, below the Tauc gap or under 0.25 eV in r²SCAN. A nearly gapless cell's index can be a fifth from the others'.", "check_against_measurements": {"summary": "Against measurements on chalcogenide films and glasses, this method's mean error, and its root-mean-square error in a change, were: density 3% low and 4% (32 cases, and 1 with no value); Young's modulus 14% low and 20% (32 cases); index 7% high and 11% (18 cases); dielectric constant κ 4% high and 24% (8 cases, and 2 with no value); Tauc gap 22% low and 29% (27 cases). Over amorphous materials of all sorts, they were 1% high and 2% for 50 bond lengths, and 1% high and 13% for 53 coordination numbers. Between like materials the Tauc gap did no better than predicting no change. There were too few cases to judge dielectric constant κ. No formation energy or thermal conductivity was compared.", "properties": {"density": {"bar": "met", "least_change_taken_as_resolved": "10%"}, "Young's modulus": {"bar": "missed, with an error in a change of 20%, against a bar of 13% and 44% for predicting no change", "least_change_taken_as_resolved": "22%"}, "refractive index": {"bar": "missed, with an error in a change of 11%, against a bar of 3.5% and 22% for predicting no change", "least_change_taken_as_resolved": "13%"}, "mean bond length": {"bar": "missed, with an error in a change of 2.7% among films, against a bar of 2% and 22% for predicting no change", "least_change_taken_as_resolved": "4%"}, "mean coordination number": {"bar": "missed, with an error in a change of 13% (15% among films), against a bar of 10% and 69% for predicting no change", "least_change_taken_as_resolved": "17%"}}, "failed": {"Tauc gap, between like materials": "an error in a change of 29%, against a bar of 9% and 24% for predicting no change"}}, "atoms_in_the_cell": {"Ge": 35, "Se": 39, "Si": 26}, "density_g_per_cm3": 4.164, "youngs_modulus_gpa": 43.999, "mean_coordination": 3.24, "mean_bond_length_angstrom": 2.415, "formation_energy_ev_per_atom": -0.078, "static_dielectric_constant": 13.794, "refractive_index": 3.46, "tauc_gap_ev": 0.896, "bulk_modulus_gpa": 30.796, "shear_modulus_gpa": 17.434, "electronic_dielectric_constant": 10.501, "hse06_gap_between_levels_at_gamma_ev": 0.838, "failures": [], "structure_from_the_learned_potential": {"cubic_cell_side_angstrom": 13.636, "positions_angstrom": {"Ge": [[4.907, 0.221, 7.088], [5.894, 11.873, 11.093], [12.067, 10.025, 9.052], [6.906, 0.691, 8.622], [5.098, 8.028, 10.043], [8.159, 12.575, 11.921], [12.018, 13.284, 6.848], [4.064, 5.7, 13.249], [1.169, 5.434, 5.677], [3.164, 1.527, 1.753], [1.882, 11.324, 6.699], [1.567, 3.531, 1.719], [13.482, 11.757, 8.045], [12.2, 7.693, 8.141], [6.5, 6.447, 8.634], [12.476, 2.488, 4.269], [2.0, 6.076, 9.542], [9.251, 8.757, 12.59], [7.033, 7.973, 13.432], [5.207, 0.52, 10.498], [2.848, 13.34, 13.543], [0.308, 7.635, 6.356], [2.678, 0.707, 11.178], [3.535, 2.07, 5.842], [1.137, 10.769, 11.696], [5.502, 2.439, 2.076], [8.182, 6.891, 3.509], [8.407, 9.23, 10.216], [4.738, 11.504, 13.238], [13.162, 5.674, 9.201], [2.388, 8.862, 6.931], [9.81, 11.042, 9.381], [1.242, 12.653, 9.961], [7.782, 0.979, 13.195], [8.423, 12.356, 7.854]], "Se": [[10.779, 13.554, 1.654], [2.678, 8.43, 9.398], [12.677, 9.615, 11.305], [7.766, 2.939, 8.186], [1.65, 3.184, 11.223], [5.695, 2.683, 4.629], [0.384, 12.447, 13.562], [6.781, 12.585, 2.827], [5.563, 6.105, 3.024], [3.467, 9.444, 13.288], [7.941, 9.171, 6.356], [13.264, 9.098, 4.645], [5.607, 1.708, 12.622], [0.901, 2.2, 7.759], [2.27, 7.272, 2.512], [3.313, 0.379, 3.995], [4.414, 8.207, 5.811], [10.339, 11.065, 4.449], [0.372, 6.303, 12.931], [4.728, 3.586, 9.8], [9.315, 5.74, 1.589], [5.301, 11.784, 5.871], [12.839, 9.108, 1.13], [13.25, 2.703, 0.559], [6.45, 9.031, 1.955], [11.519, 3.395, 6.433], [10.202, 6.698, 7.279], [10.111, 5.71, 11.112], [3.024, 5.077, 7.358], [10.595, 3.267, 2.951], [9.391, 2.645, 12.68], [9.004, 1.017, 5.193], [8.269, 5.031, 5.258], [3.238, 12.294, 8.482], [1.939, 11.159, 2.89], [8.741, 11.056, 0.065], [11.387, 2.16, 9.987], [12.503, 5.872, 3.054], [10.332, 12.701, 11.021]], "Si": [[13.487, 4.116, 12.466], [11.909, 4.302, 10.739], [12.3, 1.744, 7.934], [6.712, 10.806, 7.395], [8.276, 4.477, 11.845], [5.011, 6.175, 6.717], [6.642, 11.101, 1.093], [3.336, 4.791, 11.153], [2.027, 5.744, 0.799], [6.924, 4.347, 9.799], [13.542, 4.249, 7.302], [7.573, 5.656, 0.16], [9.868, 12.708, 5.992], [4.875, 7.845, 12.459], [13.519, 11.186, 1.872], [6.078, 4.94, 4.977], [5.71, 4.682, 1.129], [0.068, 7.814, 2.828], [6.231, 10.066, 9.585], [11.88, 12.332, 3.23], [13.054, 0.08, 4.726], [7.437, 0.964, 1.898], [8.434, 7.87, 8.21], [1.541, 12.627, 4.623], [0.423, 4.265, 3.698], [9.489, 1.303, 2.973]]}}, "structure_relaxed_by_dft": {"cubic_cell_side_angstrom": 13.632, "positions_angstrom": {"Ge": [[5.051, 0.034, 7.207], [6.246, 11.784, 11.064], [12.224, 9.989, 8.958], [7.119, 0.598, 8.625], [5.148, 7.999, 10.052], [8.419, 12.433, 12.038], [12.08, 13.365, 6.871], [3.952, 5.79, 13.366], [1.557, 5.244, 5.223], [2.705, 1.297, 1.769], [1.83, 11.198, 6.674], [1.315, 3.616, 1.596], [13.583, 11.853, 8.132], [12.404, 7.665, 7.968], [6.572, 6.391, 8.664], [12.455, 2.59, 4.238], [2.081, 6.153, 9.797], [9.375, 8.591, 12.637], [7.074, 7.866, 13.372], [5.415, 0.315, 10.336], [3.573, 0.134, 13.082], [0.453, 7.353, 6.116], [2.9, 0.858, 10.652], [3.586, 1.949, 6.216], [0.95, 10.923, 12.074], [5.099, 2.366, 2.113], [8.09, 6.867, 3.497], [8.597, 9.098, 10.221], [4.957, 11.557, 13.111], [13.348, 5.664, 9.055], [2.361, 8.716, 6.964], [9.976, 10.94, 9.378], [1.433, 12.501, 10.079], [7.816, 0.845, 13.313], [8.568, 12.267, 7.892]], "Se": [[10.529, 0.033, 1.738], [2.73, 8.505, 9.498], [12.797, 9.454, 11.181], [7.643, 2.946, 8.103], [1.616, 3.169, 11.613], [5.562, 2.666, 4.617], [13.268, 12.692, 13.473], [6.78, 12.511, 2.839], [5.476, 6.1, 3.116], [3.542, 9.587, 13.068], [8.083, 9.087, 6.348], [13.369, 9.146, 4.7], [5.661, 1.549, 12.493], [1.005, 2.214, 7.904], [2.084, 7.508, 2.365], [3.278, 0.358, 4.344], [4.522, 8.238, 6.016], [10.382, 11.097, 4.48], [0.26, 6.542, 12.808], [4.702, 3.494, 9.992], [9.179, 5.656, 1.573], [5.423, 11.669, 5.884], [12.593, 9.317, 1.125], [12.822, 3.031, 0.472], [6.413, 8.949, 1.887], [11.678, 3.511, 6.454], [10.337, 6.644, 7.231], [10.03, 5.679, 11.011], [3.015, 5.247, 7.739], [10.43, 3.266, 3.127], [9.356, 2.553, 12.647], [8.739, 0.892, 5.309], [8.159, 5.088, 5.366], [3.378, 11.963, 8.488], [1.775, 11.396, 2.675], [8.914, 10.878, 0.202], [11.385, 2.223, 9.961], [12.195, 6.123, 2.735], [10.528, 12.618, 11.027]], "Si": [[13.381, 4.339, 12.397], [11.934, 4.399, 10.568], [12.377, 1.847, 7.942], [6.846, 10.709, 7.404], [8.248, 4.391, 11.825], [4.948, 6.133, 6.884], [6.731, 11.038, 1.07], [3.299, 4.713, 11.347], [1.804, 5.873, 0.764], [6.86, 4.28, 9.845], [0.254, 4.289, 7.063], [7.444, 5.527, 0.158], [9.937, 12.722, 6.035], [4.893, 7.856, 12.449], [13.285, 11.448, 1.715], [5.964, 4.9, 5.069], [5.542, 4.655, 1.223], [13.513, 7.983, 2.753], [6.422, 9.95, 9.588], [11.767, 12.475, 3.237], [13.027, 0.178, 4.712], [7.192, 1.007, 1.984], [8.563, 7.758, 8.199], [1.493, 12.615, 4.619], [0.104, 4.52, 3.474], [9.25, 1.346, 3.127]]}}, "run_times": ["melt and quench on a learned NEP in LAMMPS, and an anneal on PET-MAD-S 1.6, 6 runs (100 atoms): 1,171 to 1,458 s each on 4 vCPUs (AMD EPYC).", "r²SCAN+rVV10 relaxation in VASP, 6 runs (100 atoms): 364 to 1,871 s each on 16 vCPUs (AMD EPYC, Intel Xeon).", "r²SCAN response to a field in VASP, 4 runs (100 atoms): 1,473 to 2,793 s each on 16 vCPUs (AMD EPYC).", "r²SCAN+rVV10 force constants in VASP, 4 runs (100 atoms): 387 to 564 s each on 16 vCPUs (AMD EPYC, Intel Xeon).", "r²SCAN+rVV10 elastic constants in VASP, 6 runs (100 atoms): 588 to 1,063 s each on 16 vCPUs (AMD EPYC, Intel Xeon).", "HSE06 levels in VASP, 4 runs (100 atoms): 150 to 187 s each on 16 vCPUs (AMD EPYC).", "r²SCAN optical spectrum in VASP, 4 runs (100 atoms): 312 to 547 s each on 16 vCPUs (AMD EPYC, Intel Xeon)."]}